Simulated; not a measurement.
{"formula": "BiAsTe3", "space_group": "P2_1/m", "property": "effective masses", "method": {"name": "r²SCAN+rVV10 without spin–orbit coupling or phonons, as the bare bands' conductivity masses, averaged over each edge's carriers at 300 K", "program": "The DFT code and BoltzTraP2 26.3.1", "known_error": "In our tests on two lead chalcogenides, of whose gaps spin–orbit coupling takes much, masses without it were about four times the measured ones or more."}, "notes": ["A carrier's mass is the harmonic mean over directions.", "The distance to the next band is the least at one k-point, among the states within 0.1 eV of the edge.", "Coordinates of k are in the reciprocal axes of the conventional cell.", "The remaining notes are on the crystal's structure and ground state.", "The ground state's two gaps alone don't show whether spin–orbit coupling has inverted the bands.", "Without spin–orbit coupling, the gap in r²SCAN+rVV10 of a compound of Pb, Bi or Po can be far wider than the real one, as it is in PbTe and Bi₂Te₃.", "With spin–orbit coupling a gap in r²SCAN+rVV10 is usually too narrow, unless the bands are inverted, so it needn't be nearer the real one than the gap without."], "caution": "Some of these results are doubtful; see the notes after them.", "values": {"electron_mass_mₑ": 0.24, "electron_masses_by_direction_mₑ": {"along b": 0.17, "at 35° from the normal to the ab plane": 0.17, "at 35° from a": 0.92}, "electron_density_of_states_mass_mₑ": 0.97, "effective_density_of_conduction_states_at_300_K_per_cm3": 2.4e+19, "conduction_bottom_at": "zone-boundary point k = (0.5, 0, 0)", "distance_to_the_next_conduction_band_eV": 0.27, "hole_mass_mₑ": 0.54, "hole_masses_by_direction_mₑ": {"along b": 0.39, "at 2° from the normal to the bc plane": 0.4, "at 2° from c": 2.2}, "hole_density_of_states_mass_mₑ": 1.9, "effective_density_of_valence_states_at_300_K_per_cm3": 6.7e+19, "valence_top_at": "near k = (0, 0.27, 0)", "distance_to_the_next_valence_band_eV": 0.16}, "structure": {"cell": {"a": 7.166, "b": 4.177, "c": 11.136, "beta": 99.86}, "sites": [["Bi", "2e", 0.1469, 0.25, 0.1446], ["As", "2e", 0.2701, 0.25, 0.4955], ["Te", "2e", 0.5454, 0.25, 0.3511], ["Te", "2e", 0.7371, 0.25, 0.0292], ["Te", "2e", 0.9538, 0.25, 0.6544]], "relaxed_in": "r²SCAN+rVV10", "starting_structure": "a calculated one from the Alexandria database"}, "ground_state": {"method": "r²SCAN+rVV10", "program": "dft", "energy_above_hull_meV_per_atom": 56, "magnetic_order": "none"}, "notes_on_the_results": {"notes": ["Spin–orbit coupling, which is left out, takes much of HSE06's gap, so the real masses may be far from these, and even several times lighter.", "Spin–orbit coupling may invert these bands, which would make these masses false."]}, "run_times": {"this_property": ["r²SCAN+rVV10 single point with band energies, 6 runs (10 atoms, 72 k-points): from 9 s (bands at 52 k-points) to 27 s (bands at 320 k-points) on 16 vCPUs (AMD EPYC), summing to 2.1 min.", "r²SCAN+rVV10 single point with band energies (10 atoms, 72 k-points, bands at 2 k-points): 14 s on 4 vCPUs (AMD EPYC).", "BoltzTraP2, band interpolation and Boltzmann transport (10 atoms, 5 bands, 762 irreducible k-points): 31 s on 4 vCPUs (AMD EPYC).", "Together these used 36 vCPU-minutes."]}}